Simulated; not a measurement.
{"material": "amorphous B₅₆Al₁₈Mg₁₈Si₈ oxide", "family": "silicate glasses and oxynitrides", "design": {"base": "B", "second": "Al", "second_percent": 18, "third": "Si", "third_percent": 8, "fourth": "Mg", "fourth_percent": 18, "nitrogen": 0}, "nominal_atomic_percent": {"Al": 7.35, "B": 22.86, "Mg": 7.35, "O": 59.18, "Si": 3.27}, "method": "One cell of this glass, which learned potentials quenched from the melt and DFT then relaxed. One cell's values scatter about the glass's. Springs kept the hot anions from pairing. So fast a quench leaves more disorder than a real glass has, and the composition may really crystallise or unmix. VASP then calculated the cells in r²SCAN+rVV10 at one k-point, without spin. A learned potential proposes how the ions follow a strain or a field, and directions in which it slides are pinned. That can leave one cell's modulus a fifth too high. The moduli are Voigt's averages, an upper bound. Neighbours are counted within 1.32 times the cation's usual distance to its three nearest anions, and their means are over the cations. The mean bond length averages each kind of bond's median. The formation energy is from the elements' crystals and molecules, with no correction. The electrons' responses are plain r²SCAN's. The spectrum is of independent electrons on a finer mesh, with the empty bands raised by HSE06's shift. Tauc's line is fitted where α is 30,000 to 200,000 per cm, and no gap is given where it ends well below the cells' lowest transitions. The index is at 633 nm, from ε∞ in a finite field, with that spectrum's dispersion.", "check_against_measurements": {"summary": "Against measurements on dense films and bulk glasses of oxides and oxynitrides, this method's mean error, and its root-mean-square error in a change, were: density 1% low and 5% (45 cases); Young's modulus 18% low and 21% (29 cases); index 1% high and 3% (34 cases); dielectric constant κ 3% low and 37% (76 cases); Tauc gap 13% low and 23% (31 cases, and 1 with no value). Over amorphous materials of all sorts, they were 1% high and 2% for 50 bond lengths, and 1% high and 13% for 53 coordination numbers. No formation energy or thermal conductivity was compared.", "properties": {"density": {"bar": "met", "least_change_taken_as_resolved": "12%"}, "Young's modulus": {"bar": "missed, with an error in a change of 21% (23% among films), against a bar of 11% and 64% for predicting no change", "least_change_taken_as_resolved": "26%"}, "refractive index": {"bar": "missed, with an error in a change of 4.1% among films, against a bar of 3.5% and 19% for predicting no change", "least_change_taken_as_resolved": "7%"}, "dielectric constant κ": {"bar": "missed, with an error in a change of 37% (45% among films), against a bar of 15% and 90% for predicting no change", "least_change_taken_as_resolved": "57%"}, "Tauc gap": {"bar": "missed, with an error in a change of 23%, against a bar of 9% and 39% for predicting no change", "least_change_taken_as_resolved": "26%"}, "mean bond length": {"bar": "missed, with an error in a change of 2.7% among films, against a bar of 2% and 22% for predicting no change", "least_change_taken_as_resolved": "4%"}, "mean coordination number": {"bar": "missed, with an error in a change of 13% (15% among films), against a bar of 10% and 69% for predicting no change", "least_change_taken_as_resolved": "17%"}}}, "atoms_in_the_cell": {"Al": 8, "B": 22, "Mg": 7, "O": 58, "Si": 3}, "density_g_per_cm3": 2.5, "youngs_modulus_gpa": 69.167, "mean_coordination": 3.85, "mean_bond_length_angstrom": 1.66, "formation_energy_ev_per_atom": -2.795, "bulk_modulus_gpa": 60.853, "shear_modulus_gpa": 26.388, "failures": [], "structure_from_the_learned_potential": {"cubic_cell_side_angstrom": 10.309, "positions_angstrom": {"Al": [[1.835, 7.234, 4.512], [4.868, 6.418, 7.655], [0.316, 4.436, 9.038], [1.623, 10.163, 9.219], [6.524, 2.148, 6.508], [10.181, 9.472, 7.29], [5.438, 1.585, 3.89], [2.566, 2.589, 9.258]], "B": [[7.886, 3.435, 8.265], [5.24, 5.318, 5.082], [1.203, 1.739, 7.496], [5.449, 5.451, 9.843], [5.176, 3.317, 8.376], [2.467, 8.032, 7.256], [8.753, 8.592, 4.915], [6.497, 9.816, 10.189], [6.042, 9.898, 7.599], [10.296, 5.782, 6.464], [1.921, 1.251, 1.395], [3.282, 9.611, 1.189], [2.773, 4.743, 0.788], [0.742, 4.698, 4.335], [0.323, 1.117, 3.017], [0.446, 2.375, 5.117], [9.485, 6.289, 0.601], [10.208, 9.039, 3.148], [9.155, 5.213, 2.715], [9.648, 8.474, 9.556], [6.134, 0.938, 1.82], [4.923, 9.535, 5.474]], "Mg": [[7.253, 7.685, 9.184], [5.794, 2.85, 0.33], [6.385, 5.273, 2.464], [7.155, 8.588, 2.47], [8.14, 3.766, 4.961], [3.601, 7.52, 10.072], [3.452, 1.871, 6.092]], "O": [[4.768, 0.562, 5.271], [6.081, 9.436, 8.916], [10.249, 3.656, 5.067], [6.196, 0.741, 0.437], [3.845, 2.457, 4.092], [10.2, 1.458, 4.261], [0.769, 5.941, 5.271], [0.135, 5.111, 3.124], [4.06, 8.649, 1.777], [5.014, 4.837, 8.617], [6.727, 2.339, 4.79], [3.126, 6.0, 0.715], [0.479, 5.609, 7.662], [9.713, 9.091, 5.685], [5.256, 9.123, 6.759], [3.007, 9.403, 10.181], [0.905, 8.262, 3.451], [2.1, 4.3, 4.24], [1.775, 1.36, 0.046], [6.623, 3.061, 8.844], [0.319, 9.199, 10.066], [7.873, 3.242, 6.892], [6.25, 0.079, 2.847], [2.545, 1.196, 7.95], [7.617, 7.954, 5.325], [4.843, 4.755, 3.864], [4.466, 5.756, 6.054], [6.798, 0.603, 7.223], [5.443, 6.812, 9.622], [8.917, 5.818, 6.171], [6.682, 6.76, 7.46], [7.131, 8.88, 0.561], [3.257, 3.902, 1.851], [0.043, 5.411, 0.189], [2.436, 7.98, 5.931], [2.862, 0.385, 1.914], [2.08, 4.081, 10.086], [0.239, 0.758, 7.887], [1.132, 3.005, 8.182], [8.989, 8.745, 8.354], [8.901, 3.856, 8.989], [4.78, 8.665, 4.463], [5.773, 2.209, 2.167], [9.049, 7.338, 10.103], [1.129, 1.939, 2.284], [8.105, 4.481, 3.142], [5.867, 7.135, 2.751], [1.386, 1.933, 6.009], [4.974, 2.893, 7.026], [5.92, 4.796, 0.598], [4.336, 2.688, 9.354], [8.866, 8.699, 3.528], [3.199, 6.848, 3.514], [6.647, 5.449, 5.167], [1.518, 8.873, 7.852], [3.397, 7.384, 8.051], [10.297, 10.225, 2.471], [8.806, 6.233, 1.809]], "Si": [[3.431, 3.896, 3.454], [7.476, 6.533, 6.091], [4.431, 7.772, 3.142]]}}, "structure_relaxed_by_dft": {"cubic_cell_side_angstrom": 10.281, "positions_angstrom": {"Al": [[1.84, 7.252, 4.505], [4.846, 6.408, 7.634], [0.351, 4.432, 9.028], [1.61, 10.148, 9.192], [6.52, 2.119, 6.49], [10.122, 9.463, 7.273], [5.413, 1.558, 3.881], [2.565, 2.582, 9.226]], "B": [[7.893, 3.413, 8.24], [5.228, 5.292, 5.074], [1.191, 1.742, 7.467], [5.426, 5.428, 9.82], [5.164, 3.304, 8.343], [2.457, 8.036, 7.233], [8.72, 8.565, 4.891], [6.49, 9.79, 10.155], [6.017, 9.845, 7.569], [0.012, 5.799, 6.477], [1.923, 1.278, 1.407], [3.278, 9.598, 1.185], [2.772, 4.735, 0.788], [0.748, 4.711, 4.348], [0.298, 1.144, 3.01], [0.421, 2.389, 5.11], [9.463, 6.271, 0.61], [10.181, 9.034, 3.122], [9.126, 5.208, 2.719], [9.61, 8.47, 9.543], [6.13, 0.935, 1.815], [4.897, 9.467, 5.446]], "Mg": [[7.235, 7.66, 9.162], [5.801, 2.821, 0.319], [6.36, 5.222, 2.455], [7.135, 8.538, 2.462], [8.11, 3.73, 4.937], [3.591, 7.517, 10.047], [3.429, 1.834, 6.064]], "O": [[4.726, 0.523, 5.243], [6.04, 9.407, 8.895], [10.207, 3.677, 5.09], [6.206, 0.751, 0.429], [3.832, 2.433, 4.079], [10.115, 1.496, 4.241], [0.794, 5.956, 5.28], [0.132, 5.129, 3.142], [4.048, 8.619, 1.759], [4.99, 4.817, 8.584], [6.71, 2.307, 4.773], [3.136, 5.991, 0.721], [0.513, 5.625, 7.674], [9.676, 9.05, 5.675], [5.23, 9.06, 6.736], [2.997, 9.397, 10.144], [0.914, 8.27, 3.436], [2.091, 4.276, 4.244], [1.759, 1.376, 0.054], [6.62, 3.052, 8.811], [0.308, 9.199, 10.058], [7.879, 3.207, 6.864], [6.231, 0.066, 2.837], [2.533, 1.176, 7.931], [7.579, 7.917, 5.284], [4.834, 4.725, 3.855], [4.453, 5.752, 6.036], [6.788, 0.565, 7.178], [5.419, 6.791, 9.594], [8.914, 5.838, 6.193], [6.66, 6.739, 7.447], [7.127, 8.855, 0.558], [3.243, 3.88, 1.845], [0.042, 5.375, 0.22], [2.458, 8.032, 5.901], [2.872, 0.405, 1.915], [2.085, 4.082, 10.046], [0.214, 0.775, 7.865], [1.148, 3.013, 8.141], [8.928, 8.757, 8.351], [8.91, 3.838, 8.962], [4.794, 8.597, 4.432], [5.764, 2.208, 2.166], [9.037, 7.305, 10.059], [1.136, 1.962, 2.304], [8.082, 4.453, 3.127], [5.849, 7.08, 2.708], [1.376, 1.919, 5.973], [4.966, 2.862, 6.993], [5.904, 4.765, 0.597], [4.33, 2.666, 9.329], [8.84, 8.68, 3.503], [3.176, 6.806, 3.497], [6.644, 5.405, 5.168], [1.482, 8.849, 7.835], [3.372, 7.367, 8.035], [10.257, 10.227, 2.452], [8.774, 6.236, 1.816]], "Si": [[3.416, 3.875, 3.451], [7.461, 6.51, 6.08], [4.416, 7.719, 3.113]]}}, "run_times": ["melt and quench on the learned potential PET-MAD-S 1.6, 6 runs (98 to 101 atoms): 3,322 to 4,966 s each on 4 vCPUs (AMD EPYC, Intel Xeon).", "r²SCAN+rVV10 relaxation in VASP, 6 runs (98 to 101 atoms): 167 to 423 s each on 16 vCPUs (AMD EPYC, Intel Xeon).", "r²SCAN response to a field in VASP, 4 runs (98 to 101 atoms): 586 to 1,064 s each on 16 vCPUs (AMD EPYC, Intel Xeon).", "r²SCAN+rVV10 force constants in VASP, 4 runs (98 to 101 atoms): 297 to 602 s each on 16 vCPUs (AMD EPYC, Intel Xeon).", "r²SCAN+rVV10 elastic constants in VASP, 6 runs (98 to 101 atoms): 520 to 1,074 s each on 16 vCPUs (AMD EPYC, Intel Xeon).", "HSE06 levels in VASP, 4 runs (98 to 101 atoms): 86 to 131 s each on 16 vCPUs (AMD EPYC).", "r²SCAN optical spectrum in VASP, 4 runs (98 to 101 atoms): 293 to 522 s each on 16 vCPUs (AMD EPYC, Intel Xeon).", "r²SCAN response to a field in VASP (again, by damped steps, as the Born charges had missed their sum rule) (98 atoms): 978 s on 16 vCPUs (Intel Xeon)."]}